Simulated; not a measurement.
{"material": "amorphous SiO₂/largely crystalline HfO₂ with an oxide layer of 50% Pb and 50% Sr", "family": "dipole layers between amorphous silica and largely crystalline hafnia", "design": {"dopant": "Sr", "codopant": "Pb", "share": 50}, "added_cations_1e14_per_cm2": {"Pb": 3.63, "Sr": 3.63}, "method": "Learned potentials made this structure. NEP89 quenched the two films, and PET-MAD relaxed them, and then, with every mass set to 25 u, melted the middle of the stack at 5000 K, held it at 3200 K for 4.5 ps, cooled it to 1400 K in 9 ps and then to 100 K, and relaxed it. r²SCAN at 500 eV (PAW, Γ point, dipole correction) then relaxed it for up to 12 steps, towards 0.12 eV/Å. Atoms tagged 0 stayed where the potentials put them, and those tagged 2 moved as one body. The undoped stacks' and crystalline oxides' values were calculated beforehand in the DFT code, with the same PAW files. A threshold shift is the vacuum step of a blank, which is the same stack with a layer of HfO₂, less this stack's.", "check_against_measurements": "This method missed its check: for six elements, differences between mean shifts were 0.32 V off, where 0.25 was allowed and predicting no change gives 0.44. That supports a large change's direction, and not its size. The other quantities are unchecked. No measured shift was compared for Pb. Measured with Sr alone, in other stacks: the most negative of five caps of unknown dose (Kirsch et al., Applied Physics Letters, 2008), whose shifts were 0.25 to 0.6 V in size (Sivasubramani et al., VLSI Symposium 2007).", "limits": "There is no silicon channel, gate metal or fixed charge, and the layer was put at the interface by hand. The potentials have no explicit long-range electrostatics. PET-MAD's energies favour large dipoles more than r²SCAN's do, so it probably exaggerates differences between layers. The slab's free faces can set its gap. The melt's height is fixed by an assumed volume for each oxide, which the added thickness mostly repeats.", "note": "This is one small glass. Its step scatters from glass to glass by 0.6 to 1.2 V, depending on the layer, so only the mean of many is a prediction. A state's shares are as the DFT code divides it among the atoms, and another division would give other shares.", "zero_of_the_shifts": "The blank only adds HfO₂ to HfO₂, which should shift nothing, yet its vacuum step lies 0.26 ± 0.05 V from that of the stack with no layer, for an unknown cause. So the zero of these shifts is unsure by about that much, and those from the blank were mostly more negative than the measured ones.", "threshold_shift_of_all_cells_V": {"mean": -1.064, "standard_error": 0.081, "cells": 126, "mean_from_the_stack_with_no_layer": -0.791}, "r2SCAN": {"vacuum_step_hafnia_less_silica_eV": -0.571, "slab_gap_eV": 3.265, "highest_filled_state_shares": {"O": 0.81, "Si": 0.01, "Hf": 0.03, "Sr": 0.0, "Pb": 0.14}, "lowest_empty_state_shares": {"O": 0.39, "Si": 0.03, "Hf": 0.0, "Sr": 0.02, "Pb": 0.56}, "threshold_shift_V": -1.089, "largest_force_left_eV_per_angstrom": 0.067, "dopants": {"Pb": {"effective_coordination_number": 3.52, "oxygen_bond_angstrom": 2.398, "share_of_its_oxygens_on_Si": 0.62, "share_of_its_oxygens_on_Hf": 0.54}, "Sr": {"effective_coordination_number": 5.51, "oxygen_bond_angstrom": 2.554, "share_of_its_oxygens_on_Si": 0.45, "share_of_its_oxygens_on_Hf": 0.6}}, "Si_O_Si_bridges": 40, "oxygens_on_one_Si": 15, "O_O_bonds": 0}, "structure_from_the_learned_potentials": {"cell_angstrom": [10.5, 10.5, 29.0], "elements": "O O O O O O Si O O O O Si O Si O O O O O O Si Si O O O Si O O Si Si O O Si O O O Si Si O O O Si O Si O Si O O O O O Si Si Si O O Si Si O Si O Si O Si O O O Si O O O Si O Hf Hf O O Hf O Hf Hf O O Hf O O Hf O O O O O Hf Hf Hf O O O O O O Hf O Hf O O O Hf O Hf O Hf Hf Hf O O Hf O O O O O O Hf O O O O O O O O Hf O O O Hf Hf O O Hf Hf O O Sr Pb Pb O O Pb Sr O O Pb Sr Sr O O O O", "tags": "0111001010010010101010111001010000101100101101000110011100100100110111011222112211222222211111112221222212221112211111212111122211211221212221111111111111111111", "positions_angstrom": [[5.513, 0.102, 5.339], [9.661, 0.721, 9.677], [5.894, 2.569, 13.821], [5.765, 6.013, 12.629], [1.048, 9.253, 6.103], [4.401, 6.578, 8.227], [4.316, 3.329, 9.366], [0.268, 1.223, 5.298], [7.312, 10.433, 18.273], [9.171, 1.807, 7.284], [7.974, 6.078, 5.17], [7.282, 10.321, 16.615], [6.774, 4.021, 6.148], [9.333, 6.546, 7.912], [8.218, 0.325, 11.913], [2.059, 8.61, 8.416], [9.788, 8.901, 10.886], [5.366, 3.629, 8.23], [9.363, 6.695, 9.513], [2.837, 3.448, 8.79], [5.125, 7.673, 9.146], [8.251, 4.642, 5.948], [4.704, 3.128, 10.838], [7.931, 7.303, 11.757], [5.046, 8.214, 13.838], [6.03, 10.327, 8.353], [4.247, 4.987, 6.185], [6.318, 0.251, 9.862], [10.263, 1.562, 8.437], [2.49, 8.634, 9.998], [8.074, 7.434, 7.357], [4.642, 2.486, 5.931], [9.298, 1.867, 5.664], [9.106, 3.44, 5.226], [0.297, 0.552, 12.092], [2.879, 0.58, 5.838], [5.385, 6.671, 14.071], [6.492, 2.538, 15.307], [4.71, 0.629, 7.812], [7.489, 8.835, 5.243], [2.836, 0.895, 12.981], [4.408, 0.924, 6.222], [10.374, 6.483, 11.943], [1.887, 0.773, 11.728], [7.22, 0.104, 7.3], [1.418, 6.025, 11.634], [5.75, 8.758, 8.116], [9.016, 5.047, 7.338], [2.831, 7.26, 6.282], [1.918, 2.241, 10.942], [2.168, 10.074, 10.641], [1.318, 0.357, 6.218], [1.547, 7.996, 7.009], [1.545, 3.381, 9.864], [4.001, 2.051, 18.274], [1.405, 4.832, 10.5], [7.268, 7.373, 5.923], [4.265, 6.544, 6.605], [7.461, 4.722, 11.032], [5.257, 3.793, 6.617], [1.049, 0.831, 7.755], [6.821, 6.094, 11.384], [5.643, 7.14, 5.963], [7.098, 10.354, 5.688], [6.573, 6.388, 15.205], [4.114, 8.514, 10.082], [0.276, 7.023, 7.291], [9.589, 10.499, 11.148], [6.116, 6.91, 10.134], [0.245, 3.0, 9.014], [8.124, 0.929, 5.026], [9.392, 7.341, 11.003], [0.476, 9.33, 18.508], [0.479, 1.972, 23.543], [0.48, 7.227, 23.542], [5.732, 3.125, 23.965], [9.631, 2.036, 19.856], [5.657, 3.279, 18.551], [9.233, 8.377, 23.966], [9.23, 9.812, 22.438], [0.464, 0.386, 19.806], [9.165, 10.037, 20.375], [2.224, 8.374, 23.968], [7.479, 7.228, 23.547], [7.479, 0.723, 21.957], [3.978, 0.723, 21.955], [2.229, 4.561, 22.445], [5.73, 8.376, 23.974], [9.23, 5.934, 23.915], [5.722, 4.566, 20.254], [5.849, 1.887, 20.023], [2.387, 7.316, 19.176], [5.252, 5.576, 16.648], [2.361, 8.959, 17.895], [6.007, 8.614, 18.681], [9.599, 5.307, 16.283], [7.483, 3.449, 22.15], [3.979, 5.974, 21.96], [0.482, 5.966, 21.962], [5.727, 9.886, 20.328], [0.481, 3.44, 22.152], [3.979, 7.225, 23.546], [5.726, 0.685, 23.912], [2.228, 9.81, 22.436], [0.672, 4.049, 17.972], [0.479, 8.69, 22.143], [2.232, 5.932, 23.916], [5.731, 4.565, 22.44], [5.608, 3.468, 16.35], [4.139, 0.66, 19.782], [4.216, 9.73, 18.325], [5.729, 9.813, 22.442], [9.233, 4.563, 22.444], [7.308, 5.874, 19.779], [7.901, 7.513, 18.775], [7.664, 2.677, 18.316], [2.08, 2.438, 17.28], [6.396, 1.005, 15.932], [2.227, 3.122, 23.973], [1.653, 2.026, 19.447], [3.98, 3.448, 22.156], [2.208, 4.722, 20.356], [4.773, 7.16, 17.764], [3.861, 6.072, 19.665], [6.347, 8.978, 16.57], [9.228, 0.682, 23.91], [3.98, 8.696, 22.157], [0.479, 0.716, 21.958], [4.22, 5.803, 14.862], [9.247, 4.922, 20.206], [7.478, 5.975, 21.962], [2.059, 0.43, 16.979], [9.139, 3.511, 16.967], [9.23, 3.124, 23.97], [5.728, 5.934, 23.914], [4.079, 4.724, 18.153], [7.48, 1.979, 23.539], [0.522, 3.675, 19.843], [7.478, 8.696, 22.155], [2.228, 0.68, 23.908], [3.978, 1.975, 23.541], [7.763, 1.134, 19.826], [2.329, 10.1, 20.305], [6.852, 5.132, 17.931], [1.666, 5.729, 15.399], [0.235, 0.309, 15.345], [4.118, 9.664, 15.242], [2.509, 3.404, 15.667], [8.046, 2.99, 15.402], [8.476, 7.246, 16.243], [10.493, 7.346, 19.866], [5.649, 7.118, 20.079], [2.107, 5.497, 12.954], [6.364, 9.502, 11.771], [3.555, 3.317, 13.417], [6.992, 2.535, 11.624], [0.002, 2.093, 16.612], [2.386, 8.164, 16.125], [8.732, 10.096, 16.012], [1.973, 7.351, 10.828]]}, "structure_after_r2SCAN": {"cell_angstrom": [10.5, 10.5, 29.0], "elements": "O O O O O O Si O O O O Si O Si O O O O O O Si Si O O O Si O O Si Si O O Si O O O Si Si O O O Si O Si O Si O O O O O Si Si Si O O Si Si O Si O Si O Si O O O Si O O O Si O Hf Hf O O Hf O Hf Hf O O Hf O O Hf O O O O O Hf Hf Hf O O O O O O Hf O Hf O O O Hf O Hf O Hf Hf Hf O O Hf O O O O O O Hf O O O O O O O O Hf O O O Hf Hf O O Hf Hf O O Sr Pb Pb O O Pb Sr O O Pb Sr Sr O O O O", "tags": "0111001010010010101010111001010000101100101101000110011100100100110111011222112211222222211111112221222212221112211111212111122211211221212221111111111111111111", "positions_angstrom": [[5.513, 0.102, 5.339], [9.672, 0.703, 9.665], [5.985, 2.532, 13.473], [5.694, 5.884, 12.346], [1.048, 9.253, 6.103], [4.401, 6.578, 8.227], [4.312, 3.314, 9.349], [0.268, 1.223, 5.298], [7.488, 10.47, 17.831], [9.171, 1.807, 7.284], [7.974, 6.078, 5.17], [7.378, 10.305, 16.187], [6.774, 4.021, 6.148], [9.333, 6.546, 7.912], [8.289, 0.354, 11.919], [2.059, 8.61, 8.416], [9.776, 8.886, 10.896], [5.366, 3.629, 8.23], [9.386, 6.701, 9.503], [2.837, 3.448, 8.79], [5.149, 7.664, 9.13], [8.251, 4.642, 5.948], [4.727, 3.088, 10.801], [7.934, 7.229, 11.737], [4.982, 8.196, 13.432], [6.03, 10.327, 8.353], [4.247, 4.987, 6.185], [6.34, 0.288, 9.84], [10.263, 1.562, 8.437], [2.527, 8.658, 9.977], [8.074, 7.434, 7.357], [4.642, 2.486, 5.931], [9.298, 1.867, 5.664], [9.106, 3.44, 5.226], [0.372, 0.523, 12.046], [2.879, 0.58, 5.838], [5.355, 6.677, 13.736], [6.609, 2.513, 14.945], [4.71, 0.629, 7.812], [7.489, 8.835, 5.243], [2.912, 0.835, 12.917], [4.408, 0.924, 6.222], [10.386, 6.469, 11.931], [1.944, 0.786, 11.671], [7.22, 0.104, 7.3], [1.427, 6.051, 11.561], [5.75, 8.758, 8.116], [9.016, 5.047, 7.338], [2.831, 7.26, 6.282], [1.929, 2.3, 10.968], [2.24, 10.137, 10.545], [1.318, 0.357, 6.218], [1.547, 7.996, 7.009], [1.542, 3.409, 9.853], [4.165, 2.1, 17.88], [1.392, 4.897, 10.388], [7.268, 7.373, 5.923], [4.265, 6.544, 6.605], [7.559, 4.698, 10.82], [5.257, 3.793, 6.617], [1.049, 0.831, 7.755], [6.868, 6.029, 11.225], [5.643, 7.14, 5.963], [7.098, 10.354, 5.688], [6.615, 6.442, 14.791], [4.143, 8.472, 10.095], [0.276, 7.023, 7.291], [9.627, 10.488, 11.143], [6.24, 6.911, 9.99], [0.239, 2.993, 9.023], [8.124, 0.929, 5.026], [9.395, 7.322, 11.0], [0.639, 9.465, 18.038], [0.65, 2.088, 23.107], [0.651, 7.343, 23.105], [5.903, 3.241, 23.529], [9.773, 2.134, 19.407], [5.8, 3.337, 18.155], [9.404, 8.493, 23.53], [9.401, 9.928, 22.001], [0.62, 0.505, 19.369], [9.341, 10.115, 19.936], [2.395, 8.49, 23.531], [7.65, 7.344, 23.11], [7.65, 0.839, 21.521], [4.15, 0.839, 21.519], [2.4, 4.677, 22.008], [5.901, 8.492, 23.538], [9.401, 6.05, 23.479], [5.871, 4.653, 19.83], [6.014, 1.962, 19.614], [2.483, 7.369, 18.78], [5.36, 5.621, 16.292], [2.537, 9.005, 17.52], [6.167, 8.662, 18.277], [9.642, 5.266, 15.86], [7.654, 3.565, 21.714], [4.15, 6.09, 21.523], [0.654, 6.082, 21.526], [5.947, 9.988, 19.896], [0.652, 3.556, 21.716], [4.15, 7.341, 23.11], [5.898, 0.801, 23.475], [2.399, 9.926, 22.0], [0.82, 4.119, 17.513], [0.65, 8.806, 21.707], [2.403, 6.048, 23.48], [5.902, 4.681, 22.004], [5.756, 3.506, 15.954], [4.318, 0.718, 19.36], [4.394, 9.773, 17.938], [5.9, 9.929, 22.006], [9.404, 4.679, 22.008], [7.468, 5.945, 19.351], [8.082, 7.576, 18.373], [7.791, 2.724, 17.887], [2.245, 2.453, 16.906], [6.443, 0.987, 15.566], [2.398, 3.238, 23.537], [1.803, 2.14, 19.028], [4.151, 3.564, 21.719], [2.37, 4.807, 19.92], [4.852, 7.195, 17.406], [4.003, 6.147, 19.247], [6.502, 8.932, 16.192], [9.399, 0.798, 23.474], [4.151, 8.812, 21.721], [0.65, 0.832, 21.522], [4.241, 5.819, 14.579], [9.407, 5.024, 19.768], [7.649, 6.091, 21.526], [2.34, 0.464, 16.566], [9.277, 3.46, 16.552], [9.401, 3.24, 23.534], [5.899, 6.05, 23.478], [4.195, 4.754, 17.761], [7.651, 2.095, 23.103], [0.671, 3.797, 19.399], [7.65, 8.812, 21.719], [2.399, 0.796, 23.472], [4.149, 2.091, 23.104], [7.909, 1.184, 19.388], [2.484, 10.197, 19.86], [6.986, 5.209, 17.515], [1.713, 5.728, 15.241], [0.373, 0.181, 15.062], [4.025, 9.836, 14.765], [2.621, 3.445, 15.319], [8.185, 2.898, 15.005], [8.554, 7.242, 15.776], [10.562, 7.516, 19.444], [5.817, 7.194, 19.67], [2.174, 5.488, 12.819], [6.452, 9.498, 11.775], [3.699, 3.42, 13.194], [7.1, 2.487, 11.357], [0.153, 2.009, 16.308], [2.446, 8.254, 15.729], [8.774, 10.091, 15.465], [1.943, 7.42, 10.817]]}, "run_times": ["melt and quench of 2 cells with the learned potential PET-MAD, 64 runs (160 atoms): 3,573 to 6,079 s each on 4 vCPUs (AMD EPYC, Intel Xeon).", "r²SCAN relaxation, 128 runs (160 atoms): 104 to 586 s each on 16 vCPUs (AMD EPYC, Intel Xeon).", "HSE06 single point, 4 runs (160 atoms): 405 to 635 s each on 16 vCPUs (AMD EPYC)."]}